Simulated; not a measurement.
{"formula": "RbNaTl2Br8", "space_group": "I-4", "property": "band gap", "method": {"name": "HSE06, without phonons or spin–orbit coupling, but for the values that name the coupling", "program": "dft", "known_error": "In our tests on 150 semiconductors to which it gave 1 to 4 eV, HSE06 missed the measured gap by 0.3 eV on average, and was up to about 1 eV too narrow in ionic ones."}, "notes": ["The change that spin–orbit coupling makes to the gap is from HSE06 made self-consistent with it.", "In our tests on 16 gaps under 4 eV, HSE06 with the coupling was 0.2 eV narrower than measured on average, and it can be 1 eV narrower in an ionic crystal."], "values": {"band_gap_eV": 2.57, "gap_type": "direct", "valence_top_at": "Γ", "conduction_bottom_at": "Γ", "least_direct_gap_eV": 2.57, "band_gap_with_spin_orbit_eV": 2.46, "least_direct_gap_with_spin_orbit_eV": 2.46}, "structure": {"cell": {"a": 7.124, "c": 16.105}, "sites": [["Rb", "2a", 0, 0, 0], ["Na", "2c", 0, 0.5, 0.25], ["Tl", "2b", 0, 0, 0.5], ["Tl", "2d", 0, 0.5, 0.75], ["Br", "8g", 0.1659, 0.25, 0.4077], ["Br", "8g", 0.1817, 0.7611, 0.8308]], "relaxed_in": "r²SCAN+rVV10", "starting_structure": "a calculated one from the Alexandria database"}, "ground_state": {"method": "r²SCAN+rVV10", "program": "dft", "energy_above_hull_meV_per_atom": 23, "band_gap_eV": 1.84, "band_gap_with_spin_orbit_eV": 1.77, "magnetic_order": "none"}, "run_times": {"this_property": ["HSE06 single point with band energies (12 atoms, 32 k-points, bands at 3 k-points): 45 s on 16 vCPUs (Intel Xeon).", "HSE06 single point (12 atoms, 9 k-points): 18 s on 16 vCPUs (Intel Xeon).", "HSE06+SOC single point (12 atoms, 9 k-points): 45 s on 16 vCPUs (AMD EPYC).", "Together these used 29 vCPU-minutes."]}}